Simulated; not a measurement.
{"formula": "CaPd2Ag", "space_group": "P4/mmm", "property": "Bader charges", "method": {"name": "r²SCAN, with Bader's analysis of the density", "program": "our DFT code", "known_error": "In our tests on over 100 crystals, our DFT code's and VASP's mean charges of an element differed by 0.01 e in the median, and by about 0.3 e at most, in perchlorates, where our DFT code's match a calculation with all the electrons."}, "notes": ["A Bader charge is not an oxidation state: in a salt it's usually smaller, and in an alloy it also counts how the atoms share the space.", "Our own script averages the atoms' charges, and gives any maximum of the density on a bond between two like atoms of a non-metal or metalloid to those atoms.", "Electrons between the atoms, as in an electride, count as an atom's unless the density has a maximum there."], "structure": {"cell": {"a": 4.254, "c": 3.92}, "sites": [["Ca", "1a", 0, 0, 0], ["Pd", "2e", 0, 0.5, 0.5], ["Ag", "1c", 0.5, 0.5, 0]], "relaxed_in": "r²SCAN", "starting_structure": "a calculated one from the Alexandria database"}, "values": {"mean_charges_e": {"Ca": 1.33, "Pd": -0.57, "Ag": -0.2}, "mean_basin_volumes_Å3": {"Ca": 11.7, "Pd": 20.3, "Ag": 18.7}}, "ground_state": {"method": "r²SCAN", "program": "our DFT code", "energy_above_hull_meV_per_atom": 38, "magnetic_order": "none"}, "run_times": {"this_property": ["Our DFT code, r²SCAN single point with Bader charges (4 atoms, 2,904 k-points): 17 s on 4 vCPUs (AMD EPYC)."]}}